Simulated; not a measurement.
{"formula": "MgCd2O3", "space_group": "Cc", "property": "Seebeck coefficient against doping and temperature", "of": {"carriers": "holes"}, "method": {"name": "Boltzmann equation at a constant relaxation time, on r²SCAN's bands with spin–orbit coupling", "program": "The DFT code and BoltzTraP2 26.3.1", "known_error": "In our only tests with gaps over 1 eV in r²SCAN, on three oxides and TiCoSb, whose gaps reach 2.2 eV, it fell short of all 14 measured coefficients, typically by a third."}, "notes": ["BoltzTraP2 interpolated the bands from 285 k-points that symmetry leaves distinct, and misses further points near the edges by about 1 meV.", "Each mass is that of one parabolic band with as many holes and the same conductivity or Seebeck coefficient. Those are of the holes alone, and count the undoped crystal's own among them.", "The values without an axis are for grains of all orientations side by side. In so low a symmetry the axes are the conductivity's principal ones, which are found anew at each doping and temperature.", "While one sign of carrier conducts, the coefficient depends on how the relaxation time changes with energy, and not on its length. The second set of values has scattering in proportion to the density of states, which in doped crystals missed measurements by more, nearly always falling short, and sometimes had the wrong sign.", "Doping only moves the Fermi level in the static crystal's bands, which is crude at 10²¹ per cm³. Phonon drag and polarons are left out, and whether the crystal can be so doped or so heated isn't calculated.", "The remaining notes are on the crystal's structure and ground state.", "The gap of an oxide of Zn, Cd, In or tetravalent Sn in r²SCAN is often half the real one."], "caution": "Some of these results are doubtful; see the notes after them.", "structure": {"cell": {"a": 5.968, "b": 10.457, "c": 5.924, "beta": 108.53}, "sites": [["Mg", "4a", 0, 0.0795, 0], ["Cd", "4a", 0.0026, 0.2433, 0.4986], ["Cd", "4a", 0.4964, 0.0841, 0.4985], ["O", "4a", 0.1088, 0.0676, 0.3522], ["O", "4a", 0.1174, 0.2349, 0.8893], ["O", "4a", 0.1526, 0.4147, 0.3887]], "relaxed_in": "r²SCAN", "starting_structure": "a calculated one from the Alexandria database"}, "values": {"net_doping_per_cm3": [1e+18, 1e+19, 1e+20, 1e+21], "seebeck_coefficient_microvolt_per_K": {"300 K": [664, 467, 283, 144], "600 K": [797, 599, 403, 218], "900 K": [317, 640, 451, 256]}, "seebeck_coefficient_with_scattering_by_density_of_states_microvolt_per_K": {"300 K": [535, 338, 157, 55], "600 K": [665, 488, 294, 135], "900 K": [-656, 62, 366, 194]}, "seebeck_coefficient_by_axis_microvolt_per_K": {"best conducting": {"300 K": [633, 437, 263, 155], "600 K": [801, 603, 406, 219], "900 K": [402, 639, 447, 250]}, "second": {"300 K": [699, 501, 303, 137], "600 K": [792, 595, 398, 217], "900 K": [282, 640, 451, 258]}, "third": {"300 K": [679, 482, 291, 135], "600 K": [796, 599, 402, 216], "900 K": [240, 644, 456, 263]}}, "conductivity_over_relaxation_time_1e18_per_ohm_m_s": {"300 K": [0.011, 0.11, 1.0, 8.4], "600 K": [0.0079, 0.079, 0.78, 7.3], "900 K": [0.01, 0.067, 0.66, 6.3]}, "conductivity_over_relaxation_time_by_axis_1e18_per_ohm_m_s": {"best conducting": {"300 K": [0.015, 0.15, 1.3, 11], "600 K": [0.01, 0.1, 1.0, 9.6], "900 K": [0.012, 0.085, 0.84, 8.1]}, "second": {"300 K": [0.0095, 0.095, 0.94, 7.4], "600 K": [0.0074, 0.074, 0.73, 6.6], "900 K": [0.0098, 0.061, 0.61, 5.8]}, "third": {"300 K": [0.0083, 0.083, 0.81, 6.9], "600 K": [0.0063, 0.062, 0.62, 5.7], "900 K": [0.0088, 0.053, 0.52, 5.0]}}, "undoped_seebeck_coefficient_microvolt_per_K": {"600 K": -751, "900 K": -501}, "undoped_seebeck_coefficient_with_scattering_by_density_of_states_microvolt_per_K": {"600 K": -834, "900 K": -533}, "undoped_seebeck_coefficient_by_axis_microvolt_per_K": {"best conducting": {"600 K": -741, "900 K": -501}, "second": {"600 K": -733, "900 K": -484}, "third": {"600 K": -779, "900 K": -519}}, "undoped_conductivity_over_relaxation_time_1e18_per_ohm_m_s": {"600 K": 0.00036, "900 K": 0.02}, "undoped_conductivity_over_relaxation_time_by_axis_1e18_per_ohm_m_s": {"best conducting": {"600 K": 0.00037, "900 K": 0.021}, "second": {"600 K": 0.00035, "900 K": 0.02}, "third": {"600 K": 0.00035, "900 K": 0.02}}, "undoped_carriers_of_each_sign_per_cm3": {"600 K": 2900000000000000.0, "900 K": 1.8e+17}, "fermi_level_below_the_valence_band_top_eV": {"300 K": [-0.13, -0.07, 0.0, 0.08], "600 K": [-0.34, -0.22, -0.1, 0.04], "900 K": [-0.57, -0.39, -0.21, -0.02]}, "conductivity_mass_in_electron_masses": {"300 K": [2.6, 2.6, 2.8, 3.4], "600 K": [3.6, 3.6, 3.6, 3.9], "900 K": [4.3, 4.3, 4.3, 4.5]}, "seebeck_mass_in_electron_masses": {"300 K": [3.7, 3.8, 4.1, 5.8], "600 K": [5.3, 5.3, 5.3, 5.6], "900 K": [5.1, 5.1, 5.1, 5.1]}, "highest_power_factor_over_relaxation_time_1e10_W_per_m_K2_s": {"300 K": 17, "600 K": 34, "900 K": 41}, "doping_at_that_power_factor_per_cm3": {"300 K": 1e+21, "600 K": 1e+21, "900 K": 1e+21}, "seebeck_coefficient_at_that_power_factor_microvolt_per_K": {"300 K": 144, "600 K": 218, "900 K": 256}, "gap_of_these_bands_eV": 1.04}, "ground_state": {"method": "r²SCAN", "program": "dft", "energy_above_hull_meV_per_atom": 108, "magnetic_order": "none"}, "notes_on_the_results": {"notes": ["The undoped crystal's own electrons and holes change the coefficient by 10 μV/K or more up to 10¹⁸ per cm³ at 900 K, and the second set's often at heavier doping and lower temperature too. Those values hang on the gap, and on giving electrons and holes the same relaxation time. r²SCAN usually makes a gap too narrow. HSE06 gives these bands a gap of 2.01 eV.", "The bands have a gap of 1.04 eV, against a gap of 1.05 eV without spin–orbit coupling.", "Within 0.3 eV of their top, the valence bands have maxima at Γ (one valley), at Γ (one valley, 0.09 eV lower), at Γ (one valley, 0.13 eV lower), at the zone-boundary point k = (0, 0, 0.5) (one valley, in one spin–orbit branch, 0.24 eV lower) and further off at other points. Here k is in the reciprocal axes of the conventional cell. Valleys with a barrier of under 15 meV between them count as one. Where the coupling parts the spins, a valley that is named for a point may lie beside it.", "The undoped values hang on the gap, and the coefficient above all on the assumption that electrons and holes have the same relaxation time. At 600 K they hold only for a perfect crystal, since a real one's defects can outnumber so few carriers. At 600 K the coefficient can be tens of μV/K off, since the sums count no state over 18 kT from the Fermi level. At 300 K the gap is too wide for the sums to give them.", "The highest power factor is sought among the dopings of 10¹⁷ to 10²¹ per cm³ that give the coefficient the carriers' own sign, and leave the Fermi level within 0.5 eV of the gap. At 300, 600 and 900 K it is still rising at one of those limits.", "The remaining notes are on the crystal's structure and ground state.", "Another structure of this formula, one from Alexandria in space group Cmc2_1, lies 23 meV per atom below the crystal."]}, "run_times": {"this_property": ["r²SCAN+SOC single point with band energies, 3 runs (12 atoms, 60 k-points): from 19 s (bands at 40 k-points) to 29 s (bands at 198 k-points) on 16 vCPUs (AMD EPYC), summing to 70 s.", "BoltzTraP2, band interpolation and Boltzmann transport (12 atoms, 18 bands, 285 irreducible k-points): 9 s on 4 vCPUs (Intel Xeon).", "BoltzTraP2, band interpolation and search for valleys (12 atoms, 18 bands, 285 irreducible k-points): 4 s on 4 vCPUs (Intel Xeon).", "Together these used 20 vCPU-minutes."]}}